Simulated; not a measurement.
{"formula": "W3MoS8", "space_group": "P-6m2", "property": "band gap under pressure", "method": {"name": "r²SCAN+rVV10, from cells of slightly less and more volume with the shape and atoms relaxed, at 0 K", "program": "dft", "known_error": "In our tests of r²SCAN on nine mostly stiff crystals without moments, the gap's dE/d ln V was on average 1.0 eV from the measured one and its dE/dP 7 meV per GPa, though a soft crystal's error per GPa can be many times that."}, "notes": ["Its molecules, chains or layers are only weakly bound to one another, so the modulus, and any slope per GPa, is rough.", "The slopes leave out spin–orbit coupling, which can change them."], "caution": "Some of these results are doubtful; see the notes after them.", "structure": {"cell": {"a": 3.171, "c": 24.954}, "sites": [["W", "1a", 0, 0, 0], ["W", "2h", "1/3", "2/3", 0.2503], ["Mo", "1b", 0, 0, 0.5], ["S", "2g", 0, 0, 0.1877], ["S", "2g", 0, 0, 0.3129], ["S", "2h", "1/3", "2/3", 0.0626], ["S", "2h", "1/3", "2/3", 0.4376]], "relaxed_in": "r²SCAN+rVV10", "starting_structure": "an ordered model of a disordered alloy, made by putting other elements into a structure from the Materials Project or the Crystallography Open Database and relaxing it with the learned potential PET-OMat"}, "values": {"gap_slope_with_pressure_meV_per_GPa": -32.0, "gap_slope_with_log_volume_eV": 1.32, "least_direct_gap_slope_with_log_volume_eV": -0.82, "hydrostatic_bulk_modulus_GPa": 41.1}, "ground_state": {"method": "r²SCAN+rVV10", "program": "dft", "energy_above_hull_meV_per_atom": 0, "band_gap_eV": 0.95, "band_gap_with_spin_orbit_eV": 0.93, "magnetic_order": "none"}, "notes_on_the_results": {"notes": ["With 2% less and more volume (steps of 0.02 in ln V), and the shape and atoms relaxed, the pressure changes by +0.94 and −0.71 GPa, which is a bulk modulus of 41.1 GPa. Each 1% of volume changes a by 0.10% and c by 0.80%.", "The r²SCAN+rVV10 gap changes by −30 meV when squeezed and by +23 meV when stretched, so dE/d ln V is 1.32 eV and dE/dP is −32.0 meV per GPa.", "The least direct gap changes by +16 meV when squeezed and by −17 meV when stretched, so its dE/d ln V is −0.82 eV and its dE/dP is 19.9 meV per GPa.", "A slope of under 1 eV in the volume is within the method's error, so even its sign is unsure.", "The remaining notes are on the crystal's structure and ground state.", "At its size, the gap in r²SCAN+rVV10 is typically 20 to 40% too narrow, by our tests, and can be under half the real one."]}, "run_times": {"this_property": ["r²SCAN+rVV10 relaxation in a fixed cell, 5 runs (12 atoms, 288 k-points): from 11 s (2 steps) to 21 s (4 steps) on 16 vCPUs, summing to 70 s.", "r²SCAN+rVV10 single point with band energies, 3 runs (12 atoms, 200 k-points, bands at 31 k-points): 17 to 19 s each on 4 vCPUs (AMD EPYC), summing to 53 s.", "Together these used 22 vCPU-minutes."]}}